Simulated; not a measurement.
{"formula": "La5Ge3", "space_group": "P6_3/mcm", "property": "relaxed structure and ground state", "method": {"name": "r²SCAN+D4", "program": "dft", "in_general": "The crystal is relaxed with density functional theory in a plane-wave PAW code, using r²SCAN+D4, with spin. That is r²SCAN, a meta-GGA functional, with the D4 correction for dispersion forces. DFT starts from a learned potential's guess (PET-MAD or PET-OMat) where that lies near the starting structure, and from the starting structure too where the guess goes far. A few collinear magnetic orders are tried wherever a moment survives, and the relaxation keeps the starting symmetry unless such an order lowers it. All this is at 0 K, for perfectly ordered crystals, without zero-point energy, spin–orbit coupling or a Hubbard U. D4 adds an attraction between pairs of atoms, whose strength goes by their elements, their numbers of neighbours and their estimated charges, and a term for triples. For many elements the pairs' strength can change abruptly with the number of neighbours, which put steps of up to 40 meV per atom in the energies of their measured crystals as we scaled the cells. Such steps turned up with Be, Na, Mg, K, Ca, Cr, Mn, Fe, Co, Ni, Rb, Sr, Tc, Ru, Pd, In, Sn, Cs, Ba, Eu, Re, Os, Tl and Pb, though seldom with some of them. Smaller ones, of up to about 7 meV per atom, also turned up with some of the other elements, most often Mo and W."}, "structure": {"cell": {"a": 9.008, "c": 6.921}, "sites": [["La", "4d", "1/3", "2/3", 0], ["La", "6g", 0.2503, 0, 0.25], ["Ge", "6g", 0.6091, 0, 0.25]], "relaxed_in": "r²SCAN+D4", "starting_structure": "a calculated one from the Materials Project", "before_relaxation": {"space_group": "P6_3/mcm", "cell": {"a": 9.016, "c": 6.963}, "sites": [["La", "4d", "1/3", "2/3", 0], ["La", "6g", 0.2494, 0, 0.25], ["Ge", "6g", 0.6082, 0, 0.25]]}}, "values": {"volume_Å3_per_atom": 30.4, "density_g_per_cm3": 6.23, "formation_energy_eV_per_atom": -0.814, "band_gap_eV": 0.0, "magnetic_order": "ferromagnetic", "net_spin_moment_μB_per_formula_unit": 1.41, "largest_atomic_spin_moment_μB": 0.15}, "notes_on_the_results": {"notes": ["Relaxed La₅Ge₃: space group P6_3/mcm, 16 atoms in the primitive cell, 30.40 Å³ per atom, 6.23 g/cm³", "Neighbours: La1 has 6 Ge at 3.27 Å and 8 La (2 at 3.46 and 6 at 3.85 Å). La2 has 5 Ge (2 at 3.09, 1 at 3.23 and 2 at 3.69 Å) and 6 La (4 at 3.85 and 2 at 3.90 Å). Ge has 9 La (7 at 3.09 to 3.27 and 2 at 3.69 Å). The shortest Ge–Ge distance is 3.98 Å.", "Formation energy: −0.814 eV per atom, from double hcp La (space group P6_3/mmc) and Ge (space group Fd-3m).", "Magnetism: undecided, since a rougher run with opposed spins, which are slight within the atomic spheres, ended near or below parallel spins and wasn't followed up. The results here are for the lowest of the other states, which is ferromagnetic, with a net moment of 1.41 μB per formula unit (μ₀M = 0.067 T). The moments within atomic spheres, whose radii are about 0.4 of each atom's shortest bond and so grow with it, are La1 0.15, La2 0.10 μB. DFT often gives a metal weak moments that the real one lacks, so these may not be real.", "No state is clearly lower than this one, of those found from 13 collinear starts. On the structure relaxed from parallel spins, rougher runs with fewer k-points give the states these energies in meV per La: parallel, 0; no moments, +6.4. With each relaxed and with the full k-points, the best other state lies 5.1 meV per La higher. One rougher run, whose opposed spins are slight within the atomic spheres, ended 3.3 meV per La above parallel spins, and isn't counted among the other states. So their lead may be smaller, and none is counted.", "Band gap (r²SCAN+D4): none, so it is a metal. The density of states at the Fermi level, averaged over about 0.1 eV, is 0.68 per eV per atom. Its spin polarisation is 27%, in favour of the majority spin."]}, "run_times": {"this_calculation": ["r²SCAN+D4 single point, 7 runs (16 atoms): from 17 s (80 k-points, light settings) to 2.1 min (80 k-points, spin-polarised, light settings) on 4 vCPUs (AMD EPYC), summing to 6.8 min.", "r²SCAN+D4 single point, 10 runs (spin-polarised): from 20 s (16 atoms, 80 k-points, light settings) to 57 s (32 atoms, 48 k-points, light settings) on 16 vCPUs, summing to 5.8 min.", "r²SCAN+D4 relaxation, 2 runs (16 atoms): 24 s (96 k-points, 5 steps) and 49 s (150 k-points, spin-polarised, 4 steps) on 16 vCPUs.", "r²SCAN+D4 single point with band energies (16 atoms, 252 k-points, bands at 68 k-points, spin-polarised): 48 s on 16 vCPUs (AMD EPYC).", "Together these used 2.5 vCPU-hours."]}}